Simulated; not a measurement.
{"formula": "ZrTi2Ni2Pd2As4", "space_group": "Pm", "property": "electric field gradients and quadrupole couplings", "method": {"name": "r²SCAN", "program": "our DFT code", "known_error": "In our tests on 74 crystals, 83 quadrupole couplings of various elements lay typically 10% from the measured ones, and within 25% four times in five, though small ones can be far off."}, "notes": ["The gradients are for atoms at rest. Vzz is the tensor's principal value of largest size. A coupling is the size of eQVzz/h, for the isotope's tabulated quadrupole moment Q (Stone, IAEA, INDC(NDS)-0833, 2021). A site's number counts its element's sites in the structure's order."], "caution": "Some of these results are doubtful; see the notes after them.", "values": {"sites": {"Zr": {"Vzz_1e21_V_per_m2": -1.74, "asymmetry": 0.43, "isotope": "91Zr", "quadrupole_coupling_size_MHz": 7.42, "highest_NQR_line_MHz": 2.15}, "Ti1": {"Vzz_1e21_V_per_m2": -1.26, "asymmetry": 0.91, "isotope": "49Ti", "quadrupole_coupling_size_MHz": 7.5, "highest_NQR_line_MHz": 1.46}, "Ti2": {"Vzz_1e21_V_per_m2": -2.74, "asymmetry": 0.74, "isotope": "49Ti", "quadrupole_coupling_size_MHz": 16.4, "highest_NQR_line_MHz": 3.31}, "Ni1": {"Vzz_1e21_V_per_m2": -1.71, "asymmetry": 0.2, "isotope": "61Ni", "quadrupole_coupling_size_MHz": 6.69, "highest_NQR_line_MHz": 3.37}, "Ni2": {"Vzz_1e21_V_per_m2": 0.63, "asymmetry": 0.32, "isotope": "61Ni", "quadrupole_coupling_size_MHz": 2.47, "highest_NQR_line_MHz": 1.26}, "Pd1": {"Vzz_1e21_V_per_m2": null}, "Pd2": {"Vzz_1e21_V_per_m2": null}, "As1": {"Vzz_1e21_V_per_m2": 2.57, "asymmetry": 0.77, "Vzz_axis": "towards a neighbouring Ni", "isotope": "75As", "quadrupole_coupling_size_MHz": 19.4, "highest_NQR_line_MHz": 10.6}, "As2": {"Vzz_1e21_V_per_m2": -15.4, "asymmetry": 0.51, "Vzz_axis": "at 44° to its shortest bond (to Ni)", "isotope": "75As", "quadrupole_coupling_size_MHz": 116, "highest_NQR_line_MHz": 60.5}, "As3": {"Vzz_1e21_V_per_m2": 10.9, "asymmetry": 0.21, "Vzz_axis": "towards a neighbouring Ni", "isotope": "75As", "quadrupole_coupling_size_MHz": 82.2, "highest_NQR_line_MHz": 41.4}, "As4": {"Vzz_1e21_V_per_m2": 4.88, "asymmetry": 0.22, "Vzz_axis": "at 56° to its shortest bond (to Ni)", "isotope": "75As", "quadrupole_coupling_size_MHz": 36.7, "highest_NQR_line_MHz": 18.5}}}, "structure": {"cell": {"a": 6.371, "b": 3.783, "c": 7.387, "beta": 91.23}, "sites": [["Zr", "1a", 0, 0, 0], ["Ti", "1a", 0.4976, 0, 0.1418], ["Ti", "1b", 0.5599, 0.5, 0.5022], ["Ni", "1a", 0.8919, 0, 0.3705], ["Ni", "1b", 0.1723, 0.5, 0.2664], ["Pd", "1a", 0.3977, 0, 0.7497], ["Pd", "1b", 0.6822, 0.5, 0.8789], ["As", "1a", 0.2707, 0, 0.4318], ["As", "1a", 0.8085, 0, 0.672], ["As", "1b", 0.2882, 0.5, 0.96], ["As", "1b", 0.7862, 0.5, 0.2123]], "relaxed_in": "r²SCAN", "starting_structure": "a calculated one from the Open Quantum Materials Database"}, "ground_state": {"method": "r²SCAN", "program": "our DFT code", "energy_above_hull_meV_per_atom": 37, "magnetic_order": "none"}, "notes_on_the_results": {"notes": ["In 10²¹ V/m², Vzz comes out as −4.11 (asymmetry 0.18) at Pd1 and +2.79 (asymmetry 0.29) at Pd2. That isn't given as a value, since it's what is left of large parts that cancel, on which our codes have disagreed.", "By Löwdin's projections, As2's p orbital along the axis of Vzz holds 1.37 electrons, and the two across it 1.22 each on average; As3's p orbital along the axis of Vzz holds 1.24 electrons, and the two across it 1.32 each on average; As4's p orbital along the axis of Vzz holds 1.31 electrons, and the two across it 1.33 each on average. These counts move charge from anions to cations, so they compare only between sites with like neighbours, and to about 0.03 electron. In our tests an imbalance of under 0.2 electron followed the gradient poorly.", "The gradient at Ni1 and Ni2 is less sure than the known error says. In our repeats of gradients over 0.3 × 10²¹ V/m² that passed our other checks, our DFT code's and VASP's sizes differed by over a quarter at 17 of 48 sites of Ni and 12 of 44 of Ir, against 4% of all others.", "At Zr, Ti1, Ti2, Ni1 and Ni2, a coarser mesh of k-points may change the gradient by up to a quarter, or by 0.04 × 10²¹ V/m² where it is small.", "Where the asymmetry is near 1, Vzz's sign and axis say little."]}, "run_times": {"this_property": ["Our DFT code, r²SCAN single point with electric field gradients, 2 runs (11 atoms): 37 s (480 k-points) and 49 s (1,008 k-points) on 16 vCPUs (Intel Xeon).", "Our DFT code, r²SCAN single point (11 atoms, 480 k-points): 43 s on 16 vCPUs (Intel Xeon).", "Together these used 34 vCPU-minutes."]}}